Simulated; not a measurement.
{"formula": "TaRh4Al5", "space_group": "P4/mmm", "property": "relaxed structure and formation energy", "method": {"name": "r²SCAN", "program": "dft", "known_error": "On alloys and other crystals with few anions or none in our tests, it missed measured formation enthalpies by 0.05 eV per atom and volumes by 1.5% on average. Its competing phases and elements may have used any of our builds. Put on one zero, their energies agreed within 0.13 meV per atom in nine of ten, but about one magnetic run in fifty ended in another state."}, "notes": ["A learned potential took the relaxation's first steps, and DFT finished it. No distortion of lower symmetry was looked for, except any that an order of spins or orbitals brings, so the crystal may be unstable against one.", "The values with spin–orbit coupling rest on a further run, with no atom moved. All the others leave it out.", "The hull is built from a list of measured and predicted phases of these elements, in the same method. Most of those were relaxed by a learned potential and then loosely by DFT, which in a few left the potential's cell as it was.", "In our tests the cohesive energies of 22 transition metals missed by 0.4 eV per atom on average, and a compound carries its elements' errors in proportion.", "The states at the Fermi level are averaged over about 0.1 eV.", "A label such as Rh1 counts that element's sites, in the structure's order.", "The formation energy is relative to bcc Ta, fcc Rh and fcc Al.", "Our list of phases has no other structure of this formula, so none was compared."], "values": {"formation_energy_eV_per_atom": -0.985, "energy_above_hull_meV_per_atom": 20, "cohesive_energy_eV_per_atom": 5.75, "band_gap_eV": 0.0, "states_at_fermi_level_per_eV_per_atom": 0.27, "unenhanced_sommerfeld_coefficient_mJ_per_K2_per_mol_of_atoms": 0.64, "density_g_per_cm3": 8.71, "volume_Å3_per_atom": 13.87, "magnetic_order": "none", "formation_energy_with_spin_orbit_eV_per_atom": -0.982, "band_gap_with_spin_orbit_eV": 0.0, "states_at_fermi_level_with_spin_orbit_per_eV_per_atom": 0.27, "dimensions_of_bonding": 3, "is_polar": false, "nearest_neighbours_Å": {"Rh–Al": 2.57, "Ta–Al": 2.86}, "neighbours": {"Ta": "8 Al at 2.86 Å and 4 Ta at 2.95 Å [cuboctahedron]", "Rh1": "8 Al at 2.57 Å and 5 Rh (4 at 2.95 and 1 at 3.01 Å)", "Rh2": "8 Al (4 at 2.57 and 4 at 2.58 Å) and 6 Rh (4 at 2.95, 1 at 3.00 and 1 at 3.01 Å)", "Al1": "8 Rh at 2.57 Å and 6 Al (4 at 2.95 and 2 at 3.01 Å)", "Al2": "4 Rh at 2.57 Å, 4 Ta at 2.86 Å and 5 Al (4 at 2.95 and 1 at 2.99 Å)", "Al3": "8 Rh (4 at 2.57 and 4 at 2.58 Å) and 6 Al (4 at 2.95, 1 at 2.99 and 1 at 3.01 Å)"}, "shortest_distances_of_other_pairs_Å": {"Ta–Rh": 3.44}, "lowest_mixture_of_other_formulas": [{"formula": "RhAl", "space_group": "Pm-3m", "share_of_atoms": 0.7, "formation_energy_eV_per_atom": -1.167, "structure_is_from": "the Materials Project"}, {"formula": "Ta2RhAl3", "space_group": "P6_3/mmc", "share_of_atoms": 0.3, "formation_energy_eV_per_atom": -0.627, "structure_is_from": "Alexandria"}], "energy_above_that_mixture_meV_per_atom": 20}, "structure": {"cell": {"a": 2.954, "c": 15.891}, "sites": [["Ta", "1a", 0, 0, 0], ["Rh", "2g", 0, 0, 0.2163], ["Rh", "2g", 0, 0, 0.4057], ["Al", "1d", 0.5, 0.5, 0.5], ["Al", "2h", 0.5, 0.5, 0.1225], ["Al", "2h", 0.5, 0.5, 0.3104]], "relaxed_in": "r²SCAN", "before_relaxation": {"source": "a calculated one from the Alexandria database", "space_group": "P4/mmm", "cell": {"a": 2.974, "c": 16.026}, "sites": [["Ta", "1a", 0, 0, 0], ["Rh", "2g", 0, 0, 0.2156], ["Rh", "2g", 0, 0, 0.4056], ["Al", "1d", 0.5, 0.5, 0.5], ["Al", "2h", 0.5, 0.5, 0.1213], ["Al", "2h", 0.5, 0.5, 0.3096]]}}, "notes_on_the_results": {"notes": ["The relaxed crystal is itself among the listed phases, one from Alexandria.", "No lower state came from starting with parallel spins.", "Its electrons could fill whole bands, but these overlap the next by at least 1.02 eV."]}, "run_times": {"relaxation_and_ground_state": ["The learned potential PET-MAD, first guess at the structure, which DFT may not use (10 atoms): 12 s on 4 vCPUs (AMD EPYC).", "r²SCAN single point, 5 runs (10 atoms): from 6 s (288 k-points, light settings) to 13 s (288 k-points, spin-polarised, light settings) on 4 vCPUs (AMD EPYC), summing to 53 s.", "r²SCAN relaxation (10 atoms, 324 k-points, 4 steps): 7 s on 16 vCPUs (AMD EPYC).", "r²SCAN single point with band energies (10 atoms, 507 k-points, bands at 169 k-points): 8 s on 16 vCPUs (AMD EPYC).", "r²SCAN single point with density of states (10 atoms, 162 k-points, 1,296-point k-mesh for the density of states): 14 s on 4 vCPUs (AMD EPYC).", "r²SCAN+SOC single point with density of states (10 atoms, 162 k-points, 1,296-point k-mesh for the density of states): 17 s on 16 vCPUs (AMD EPYC).", "Together these used 14 vCPU-minutes."]}}